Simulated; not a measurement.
{"formula": "Au2(Se2O5)(SeO3)2", "space_group": "C2/c", "property": "infrared spectrum", "method": {"name": "r²SCAN, from the harmonic vibrations at Γ and the Born charges", "program": "dft", "known_error": "In our tests of r²SCAN on 200 measured infrared and Raman lines of 41 crystals, half of the frequencies were within 1.6% and nine in ten within 7%, soft ones worst, but no intensity was compared with a measurement."}, "notes": ["By symmetry, the optical modes are 22Ag + 23Bg, seen in Raman spectra alone; and 27Au + 27Bu, seen in infrared spectra alone.", "Only a few kinds of bond are examined in naming a mode's motion, so it may also stretch others.", "The lines are at their harmonic, transverse frequencies. Stability away from Γ wasn't calculated. Intensities are areas, averaged over directions and for a mole of the formula as it's written. A relative one has the largest as 100, and is null where symmetry forbids the line. Brackets give the direction of the field that is absorbed. Only the main shares of the kinetic energy are given.", "The values leave out spin–orbit coupling.", "The remaining notes are on the crystal's structure and ground state.", "In our tests on compounds of Rh, Ir, Pd, Pt or Au with oxygen or a halogen, the gap in r²SCAN was typically 30 to 50% narrower than HSE06's, which may itself be too wide."], "caution": "Some of these results are doubtful; see the notes after them.", "structure": {"cell": {"a": 20.503, "b": 4.189, "c": 13.412, "beta": 115.25}, "sites": [["Au", "4a", 0, 0, 0], ["Au", "4c", 0.25, 0.25, 0], ["Se", "8f", 0.0757, 0.2509, 0.2486], ["Se", "8f", 0.1675, 0.2377, 0.5877], ["O", "4e", 0, 0.0173, 0.25], ["O", "8f", 0.0342, 0.3575, 0.1096], ["O", "8f", 0.0966, 0.0102, 0.499], ["O", "8f", 0.1285, 0.0451, 0.7537], ["O", "8f", 0.1772, 0.4122, 0.4777], ["O", "8f", 0.2337, 0.0501, 0.1243]], "relaxed_in": "r²SCAN", "starting_structure": "a measured one from the Crystallography Open Database"}, "values": {"infrared_active_lines": 54, "strongest_line_cm-1": 664, "its_intensity_km_per_mol": 1736, "total_intensity_km_per_mol": 9502, "highest_polar_longitudinal_frequency_cm-1": 914, "lines": [{"frequency_cm-1": 29, "symmetry": "Bu (⊥ b)", "relative_intensity": 0, "raman_active": false, "kinetic_energy": "Au 54%, Se 27%, O 19%"}, {"frequency_cm-1": 32, "symmetry": "Au (∥ b)", "relative_intensity": 0, "raman_active": false, "kinetic_energy": "Au 58%, Se 25%, O 17%"}, {"frequency_cm-1": 36, "symmetry": "Bg", "relative_intensity": null, "raman_active": true, "kinetic_energy": "Se 64%, O 36%", "motion": "shifts Se₂O₅ groups"}, {"frequency_cm-1": 45, "symmetry": "Au (∥ b)", "relative_intensity": 0, "raman_active": false, "kinetic_energy": "Au 61%, Se 22%, O 17%"}, {"frequency_cm-1": 49, "symmetry": "Au (∥ b)", "relative_intensity": 0, "raman_active": false, "kinetic_energy": "Se 44%, Au 36%, O 20%"}, {"frequency_cm-1": 50, "symmetry": "Bu (⊥ b)", "relative_intensity": 0, "raman_active": false, "kinetic_energy": "Se 40%, Au 32%, O 28%"}, {"frequency_cm-1": 55, "symmetry": "Ag", "relative_intensity": null, "raman_active": true, "kinetic_energy": "Se 74%, O 26%", "motion": "shifts Se₂O₅ groups"}, {"frequency_cm-1": 63, "symmetry": "Bu (⊥ b)", "relative_intensity": 0, "raman_active": false, "kinetic_energy": "Au 54%, Se 24%, O 22%"}, {"frequency_cm-1": 68, "symmetry": "Au (∥ b)", "relative_intensity": 0, "raman_active": false, "kinetic_energy": "Au 55%, Se 27%, O 18%"}, {"frequency_cm-1": 69, "symmetry": "Bg", "relative_intensity": null, "raman_active": true, "kinetic_energy": "Se 61%, O 39%", "motion": "turns Se₂O₅ groups"}, {"frequency_cm-1": 76, "symmetry": "Bu (⊥ b)", "relative_intensity": 0, "raman_active": false, "kinetic_energy": "Au 48%, Se 33%, O 19%"}, {"frequency_cm-1": 86, "symmetry": "Ag", "relative_intensity": null, "raman_active": true, "kinetic_energy": "Se 65%, O 35%", "motion": "shifts SeO₃ groups"}, {"frequency_cm-1": 88, "symmetry": "Au (∥ b)", "relative_intensity": 0, "raman_active": false, "kinetic_energy": "Au 56%, Se 27%, O 17%"}, {"frequency_cm-1": 91, "symmetry": "Bu (⊥ b)", "relative_intensity": 0, "raman_active": false, "kinetic_energy": "Se 42%, Au 33%, O 25%"}, {"frequency_cm-1": 97, "symmetry": "Bg", "relative_intensity": null, "raman_active": true, "kinetic_energy": "Se 73%, O 27%", "motion": "shifts SeO₃ groups"}, {"frequency_cm-1": 105, "symmetry": "Ag", "relative_intensity": null, "raman_active": true, "kinetic_energy": "O 58%, Se 42%", "motion": "shifts SeO₃ groups"}, {"frequency_cm-1": 106, "symmetry": "Bg", "relative_intensity": null, "raman_active": true, "kinetic_energy": "O 55%, Se 45%", "motion": "shifts SeO₃ groups"}, {"frequency_cm-1": 113, "symmetry": "Bg", "relative_intensity": null, "raman_active": true, "kinetic_energy": "O 52%, Se 48%", "motion": "shifts Se₂O₅ groups"}, {"frequency_cm-1": 115, "symmetry": "Ag", "relative_intensity": null, "raman_active": true, "kinetic_energy": "O 67%, Se 33%", "motion": "turns Se₂O₅ groups"}, {"frequency_cm-1": 125, "symmetry": "Bu (⊥ b)", "relative_intensity": 0, "raman_active": false, "kinetic_energy": "Au 62%, Se 22%, O 17%"}, {"frequency_cm-1": 127, "symmetry": "Au (∥ b)", "relative_intensity": 0, "raman_active": false, "kinetic_energy": "Au 67%, Se 19%"}, {"frequency_cm-1": 133, "symmetry": "Ag", "relative_intensity": null, "raman_active": true, "kinetic_energy": "O 53%, Se 47%", "motion": "bends Se₂O₅ groups"}, {"frequency_cm-1": 134, "symmetry": "Bg", "relative_intensity": null, "raman_active": true, "kinetic_energy": "O 92%", "motion": "bends Se₂O₅ groups"}, {"frequency_cm-1": 142, "symmetry": "Au (∥ b)", "relative_intensity": 0, "raman_active": false, "kinetic_energy": "O 55%, Se 29%, Au 16%"}, {"frequency_cm-1": 148, "symmetry": "Bu (⊥ b)", "relative_intensity": 2, "raman_active": false, "kinetic_energy": "O 49%, Se 36%"}, {"frequency_cm-1": 154, "symmetry": "Au (∥ b)", "relative_intensity": 0, "raman_active": false, "kinetic_energy": "Se 53%, O 32%"}, {"frequency_cm-1": 172, "symmetry": "Bu (⊥ b)", "relative_intensity": 0, "raman_active": false, "kinetic_energy": "Au 49%, O 27%, Se 24%"}, {"frequency_cm-1": 172, "symmetry": "Ag", "relative_intensity": null, "raman_active": true, "kinetic_energy": "Se 55%, O 45%"}, {"frequency_cm-1": 175, "symmetry": "Bg", "relative_intensity": null, "raman_active": true, "kinetic_energy": "Se 62%, O 38%"}, {"frequency_cm-1": 189, "symmetry": "Ag", "relative_intensity": null, "raman_active": true, "kinetic_energy": "O 59%, Se 41%"}, {"frequency_cm-1": 190, "symmetry": "Au (∥ b)", "relative_intensity": 0, "raman_active": false, "kinetic_energy": "Au 43%, O 31%, Se 27%"}, {"frequency_cm-1": 196, "symmetry": "Bg", "relative_intensity": null, "raman_active": true, "kinetic_energy": "O 77%, Se 23%"}, {"frequency_cm-1": 201, "symmetry": "Bu (⊥ b)", "relative_intensity": 1, "raman_active": false, "kinetic_energy": "O 70%, Au 23%"}, {"frequency_cm-1": 206, "symmetry": "Au (∥ b)", "relative_intensity": 0, "raman_active": false, "kinetic_energy": "Se 43%, Au 39%, O 18%"}, {"frequency_cm-1": 207, "symmetry": "Bu (⊥ b)", "relative_intensity": 0, "raman_active": false, "kinetic_energy": "Se 41%, Au 38%, O 21%"}, {"frequency_cm-1": 229, "symmetry": "Au (∥ b)", "relative_intensity": 0, "raman_active": false, "kinetic_energy": "O 78%, Se 21%", "motion": "bends Se₂O₅ groups"}, {"frequency_cm-1": 231, "symmetry": "Ag", "relative_intensity": null, "raman_active": true, "kinetic_energy": "O 77%, Se 23%", "motion": "bends Se₂O₅ groups"}, {"frequency_cm-1": 235, "symmetry": "Bu (⊥ b)", "relative_intensity": 3, "raman_active": false, "kinetic_energy": "O 75%"}, {"frequency_cm-1": 238, "symmetry": "Au (∥ b)", "relative_intensity": 1, "raman_active": false, "kinetic_energy": "O 62%, Au 20%, Se 18%"}, {"frequency_cm-1": 241, "symmetry": "Bu (⊥ b)", "relative_intensity": 0, "raman_active": false, "kinetic_energy": "O 73%", "motion": "turns SeO₃ groups"}, {"frequency_cm-1": 242, "symmetry": "Au (∥ b)", "relative_intensity": 0, "raman_active": false, "kinetic_energy": "O 82%", "motion": "turns SeO₃ groups"}, {"frequency_cm-1": 244, "symmetry": "Ag", "relative_intensity": null, "raman_active": true, "kinetic_energy": "O 53%, Se 47%"}, {"frequency_cm-1": 249, "symmetry": "Bg", "relative_intensity": null, "raman_active": true, "kinetic_energy": "O 64%, Se 36%"}, {"frequency_cm-1": 257, "symmetry": "Bu (⊥ b)", "relative_intensity": 17, "raman_active": false, "kinetic_energy": "O 66%, Se 34%", "motion": "bends Se₂O₅ groups"}, {"frequency_cm-1": 265, "symmetry": "Bg", "relative_intensity": null, "raman_active": true, "kinetic_energy": "O 68%, Se 32%", "motion": "bends Se₂O₅ groups"}, {"frequency_cm-1": 276, "symmetry": "Ag", "relative_intensity": null, "raman_active": true, "kinetic_energy": "O 62%, Se 38%", "motion": "bends Se₂O₅ groups"}, {"frequency_cm-1": 286, "symmetry": "Au (∥ b)", "relative_intensity": 3, "raman_active": false, "kinetic_energy": "O 43%, Se 40%, Au 17%"}, {"frequency_cm-1": 288, "symmetry": "Bu (⊥ b)", "relative_intensity": 0, "raman_active": false, "kinetic_energy": "O 43%, Se 38%, Au 19%"}, {"frequency_cm-1": 307, "symmetry": "Au (∥ b)", "relative_intensity": 0, "raman_active": false, "kinetic_energy": "O 45%, Se 38%, Au 17%", "motion": "bends Se₂O₅ groups"}, {"frequency_cm-1": 316, "symmetry": "Ag", "relative_intensity": null, "raman_active": true, "kinetic_energy": "O 92%"}, {"frequency_cm-1": 318, "symmetry": "Bg", "relative_intensity": null, "raman_active": true, "kinetic_energy": "O 94%"}, {"frequency_cm-1": 330, "symmetry": "Bg", "relative_intensity": null, "raman_active": true, "kinetic_energy": "O 67%, Se 33%"}, {"frequency_cm-1": 335, "symmetry": "Bu (⊥ b)", "relative_intensity": 9, "raman_active": false, "kinetic_energy": "O 70%, Se 20%"}, {"frequency_cm-1": 340, "symmetry": "Au (∥ b)", "relative_intensity": 5, "raman_active": false, "kinetic_energy": "O 88%", "motion": "bends SeO₃ groups"}, {"frequency_cm-1": 343, "symmetry": "Ag", "relative_intensity": null, "raman_active": true, "kinetic_energy": "O 86%", "motion": "bends Se₂O₅ groups"}, {"frequency_cm-1": 348, "symmetry": "Bu (⊥ b)", "relative_intensity": 6, "raman_active": false, "kinetic_energy": "O 67%, Se 22%"}, {"frequency_cm-1": 361, "symmetry": "Bg", "relative_intensity": null, "raman_active": true, "kinetic_energy": "O 92%", "motion": "bends Se₂O₅ groups"}, {"frequency_cm-1": 363, "symmetry": "Au (∥ b)", "relative_intensity": 1, "raman_active": false, "kinetic_energy": "O 80%", "motion": "bends Se₂O₅ groups"}, {"frequency_cm-1": 374, "symmetry": "Bu (⊥ b)", "relative_intensity": 12, "raman_active": false, "kinetic_energy": "O 91%", "motion": "bends Se₂O₅ groups"}, {"frequency_cm-1": 451, "symmetry": "Ag", "relative_intensity": null, "raman_active": true, "kinetic_energy": "O 89%"}, {"frequency_cm-1": 451, "symmetry": "Bg", "relative_intensity": null, "raman_active": true, "kinetic_energy": "O 89%"}, {"frequency_cm-1": 491, "symmetry": "Bg", "relative_intensity": null, "raman_active": true, "kinetic_energy": "O 99%"}, {"frequency_cm-1": 492, "symmetry": "Ag", "relative_intensity": null, "raman_active": true, "kinetic_energy": "O 99%"}, {"frequency_cm-1": 499, "symmetry": "Bg", "relative_intensity": null, "raman_active": true, "kinetic_energy": "O 96%"}, {"frequency_cm-1": 500, "symmetry": "Ag", "relative_intensity": null, "raman_active": true, "kinetic_energy": "O 98%", "motion": "bends Se₂O₅ groups"}, {"frequency_cm-1": 509, "symmetry": "Bu (⊥ b)", "relative_intensity": 51, "raman_active": false, "kinetic_energy": "O 88%"}, {"frequency_cm-1": 512, "symmetry": "Au (∥ b)", "relative_intensity": 0, "raman_active": false, "kinetic_energy": "O 82%", "motion": "stretches Au–O"}, {"frequency_cm-1": 514, "symmetry": "Bu (⊥ b)", "relative_intensity": 30, "raman_active": false, "kinetic_energy": "O 87%"}, {"frequency_cm-1": 529, "symmetry": "Bu (⊥ b)", "relative_intensity": 11, "raman_active": false, "kinetic_energy": "O 91%", "motion": "stretches Au–O"}, {"frequency_cm-1": 532, "symmetry": "Au (∥ b)", "relative_intensity": 1, "raman_active": false, "kinetic_energy": "O 91%", "motion": "stretches Au–O"}, {"frequency_cm-1": 539, "symmetry": "Au (∥ b)", "relative_intensity": 0, "raman_active": false, "kinetic_energy": "O 89%"}, {"frequency_cm-1": 544, "symmetry": "Bg", "relative_intensity": null, "raman_active": true, "kinetic_energy": "O 83%, Se 17%", "motion": "bends SeO₃ groups"}, {"frequency_cm-1": 551, "symmetry": "Ag", "relative_intensity": null, "raman_active": true, "kinetic_energy": "O 82%, Se 18%", "motion": "bends SeO₃ groups"}, {"frequency_cm-1": 554, "symmetry": "Bu (⊥ b)", "relative_intensity": 7, "raman_active": false, "kinetic_energy": "O 91%", "motion": "stretches Au–O"}, {"frequency_cm-1": 556, "symmetry": "Ag", "relative_intensity": null, "raman_active": true, "kinetic_energy": "O 79%, Se 21%", "motion": "stretches Se–O symmetrically"}, {"frequency_cm-1": 563, "symmetry": "Au (∥ b)", "relative_intensity": 12, "raman_active": false, "kinetic_energy": "O 81%, Se 17%", "motion": "stretches Se–O symmetrically"}, {"frequency_cm-1": 570, "symmetry": "Bg", "relative_intensity": null, "raman_active": true, "kinetic_energy": "O 92%", "motion": "stretches Se–O antisymmetrically"}, {"frequency_cm-1": 602, "symmetry": "Bu (⊥ b)", "relative_intensity": 19, "raman_active": false, "kinetic_energy": "O 80%, Se 15%", "motion": "bends SeO₃ groups"}, {"frequency_cm-1": 607, "symmetry": "Au (∥ b)", "relative_intensity": 0, "raman_active": false, "kinetic_energy": "O 80%"}, {"frequency_cm-1": 654, "symmetry": "Au (∥ b)", "relative_intensity": 85, "raman_active": false, "kinetic_energy": "O 90%", "motion": "stretches Se–O antisymmetrically"}, {"frequency_cm-1": 656, "symmetry": "Bu (⊥ b)", "relative_intensity": 84, "raman_active": false, "kinetic_energy": "O 90%", "motion": "stretches Se–O antisymmetrically"}, {"frequency_cm-1": 664, "symmetry": "Bu (⊥ b)", "relative_intensity": 100, "raman_active": false, "kinetic_energy": "O 87%", "motion": "stretches Se–O antisymmetrically"}, {"frequency_cm-1": 666, "symmetry": "Au (∥ b)", "relative_intensity": 12, "raman_active": false, "kinetic_energy": "O 87%", "motion": "stretches Se–O antisymmetrically"}, {"frequency_cm-1": 684, "symmetry": "Au (∥ b)", "relative_intensity": 6, "raman_active": false, "kinetic_energy": "O 87%", "motion": "stretches Se–O"}, {"frequency_cm-1": 686, "symmetry": "Bu (⊥ b)", "relative_intensity": 27, "raman_active": false, "kinetic_energy": "O 87%", "motion": "stretches Se–O"}, {"frequency_cm-1": 697, "symmetry": "Ag", "relative_intensity": null, "raman_active": true, "kinetic_energy": "O 88%", "motion": "stretches Se–O"}, {"frequency_cm-1": 699, "symmetry": "Bg", "relative_intensity": null, "raman_active": true, "kinetic_energy": "O 88%", "motion": "stretches Se–O antisymmetrically"}, {"frequency_cm-1": 703, "symmetry": "Ag", "relative_intensity": null, "raman_active": true, "kinetic_energy": "O 88%", "motion": "stretches Se–O"}, {"frequency_cm-1": 718, "symmetry": "Bg", "relative_intensity": null, "raman_active": true, "kinetic_energy": "O 87%", "motion": "stretches Se–O"}, {"frequency_cm-1": 755, "symmetry": "Ag", "relative_intensity": null, "raman_active": true, "kinetic_energy": "O 89%", "motion": "stretches Se–O antisymmetrically"}, {"frequency_cm-1": 759, "symmetry": "Bg", "relative_intensity": null, "raman_active": true, "kinetic_energy": "O 89%", "motion": "stretches Se–O antisymmetrically"}, {"frequency_cm-1": 803, "symmetry": "Bu (⊥ b)", "relative_intensity": 6, "raman_active": false, "kinetic_energy": "O 93%", "motion": "stretches Se–O symmetrically"}, {"frequency_cm-1": 807, "symmetry": "Au (∥ b)", "relative_intensity": 1, "raman_active": false, "kinetic_energy": "O 93%", "motion": "stretches Se–O symmetrically"}, {"frequency_cm-1": 815, "symmetry": "Bg", "relative_intensity": null, "raman_active": true, "kinetic_energy": "O 93%", "motion": "stretches Se–O"}, {"frequency_cm-1": 816, "symmetry": "Ag", "relative_intensity": null, "raman_active": true, "kinetic_energy": "O 93%", "motion": "stretches Se–O"}, {"frequency_cm-1": 898, "symmetry": "Bu (⊥ b)", "relative_intensity": 17, "raman_active": false, "kinetic_energy": "O 85%, Se 15%", "motion": "stretches Se–O"}, {"frequency_cm-1": 899, "symmetry": "Bg", "relative_intensity": null, "raman_active": true, "kinetic_energy": "O 84%, Se 16%", "motion": "stretches Se–O"}, {"frequency_cm-1": 907, "symmetry": "Au (∥ b)", "relative_intensity": 12, "raman_active": false, "kinetic_energy": "O 84%, Se 16%", "motion": "stretches Se–O"}, {"frequency_cm-1": 910, "symmetry": "Ag", "relative_intensity": null, "raman_active": true, "kinetic_energy": "O 84%, Se 16%", "motion": "stretches Se–O"}]}, "ground_state": {"method": "r²SCAN", "program": "dft", "energy_above_hull_meV_per_atom": 0, "magnetic_order": "none"}, "notes_on_the_results": {"notes": ["The second strongest line, at 654 cm⁻¹, is 85% as strong as the strongest, so a small error could make them change places.", "The Born charges, as means over directions and each element's atoms, are 2.40 for Au, 2.96 for Se and −1.51 for O. A line's dipole needn't follow from the mean Born charges, since their principal values run from 0.69 to 3.90 for Au, from 1.41 to 4.69 for Se and from −3.68 to −0.37 for O."]}, "run_times": {"this_property": ["r²SCAN DFPT Γ-point phonons, permittivity and Born charges with their ground state (34 atoms, 40 k-points, further k-points of its own for the field's response): 3.6 min on 16 vCPUs (AMD EPYC)."]}}